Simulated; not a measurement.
{"material": "amorphous SiO₂/largely crystalline HfO₂ with an oxide layer of 75% Ag and 25% B", "family": "dipole layers between amorphous silica and largely crystalline hafnia", "design": {"dopant": "B", "codopant": "Ag", "share": 75}, "added_cations_1e14_per_cm2": {"Ag": 5.44, "B": 1.81}, "method": "Learned potentials made this structure. NEP89 quenched the two films, and PET-MAD relaxed them, and then, with every mass set to 25 u, melted the middle of the stack at 5000 K, held it at 3200 K for 4.5 ps, cooled it to 1400 K in 9 ps and then to 100 K, and relaxed it. r²SCAN at 500 eV (PAW, Γ point, dipole correction) then relaxed it for up to 12 steps, towards 0.12 eV/Å. Atoms tagged 0 stayed where the potentials put them, and those tagged 2 moved as one body. The undoped stacks' and crystalline oxides' values were calculated beforehand in the DFT code, with the same PAW files. A threshold shift is the vacuum step of a blank, which is the same stack with a layer of HfO₂, less this stack's.", "check_against_measurements": "This method missed its check: for six elements, differences between mean shifts were 0.32 V off, where 0.25 was allowed and predicting no change gives 0.44. That supports a large change's direction, and not its size. The other quantities are unchecked. No measured shift was compared for Ag. No measured shift was compared for B.", "limits": "There is no silicon channel, gate metal or fixed charge, and the layer was put at the interface by hand. The potentials have no explicit long-range electrostatics. PET-MAD's energies favour large dipoles more than r²SCAN's do, so it probably exaggerates differences between layers. The slab's free faces can set its gap. The melt's height is fixed by an assumed volume for each oxide, which the added thickness mostly repeats.", "note": "This is one small glass. Its step scatters from glass to glass by 0.6 to 1.2 V, depending on the layer, so only the mean of many is a prediction. A state's shares are as the DFT code divides it among the atoms, and another division would give other shares.", "zero_of_the_shifts": "The blank only adds HfO₂ to HfO₂, which should shift nothing, yet its vacuum step lies 0.26 ± 0.05 V from that of the stack with no layer, for an unknown cause. So the zero of these shifts is unsure by about that much, and those from the blank were mostly more negative than the measured ones.", "threshold_shift_of_all_cells_V": {"mean": -0.777, "standard_error": 0.094, "cells": 124, "mean_from_the_stack_with_no_layer": -0.51}, "r2SCAN": {"vacuum_step_hafnia_less_silica_eV": -0.871, "slab_gap_eV": 2.524, "highest_filled_state_shares": {"O": 0.49, "Si": 0.03, "Hf": 0.0, "Ag": 0.48, "B": 0.0}, "lowest_empty_state_shares": {"O": 0.41, "Si": 0.02, "Hf": 0.06, "Ag": 0.5, "B": 0.01}, "threshold_shift_V": -0.755, "largest_force_left_eV_per_angstrom": 0.106, "dopants": {"Ag": {"effective_coordination_number": 2.88, "oxygen_bond_angstrom": 2.293, "share_of_its_oxygens_on_Si": 0.59, "share_of_its_oxygens_on_Hf": 0.76}, "B": {"effective_coordination_number": 2.99, "oxygen_bond_angstrom": 1.372, "share_of_its_oxygens_on_Si": 0.33, "share_of_its_oxygens_on_Hf": 0.67}}, "Si_O_Si_bridges": 43, "oxygens_on_one_Si": 10, "O_O_bonds": 0}, "structure_from_the_learned_potentials": {"cell_angstrom": [10.5, 10.5, 28.0], "elements": "O Si O O O O O O O O O O O Si Si Si O O Si Si O O O O Si Si O Si Si O Si O Si O O O O Si O Si Si O O O Si O O O O O Si O O O O O O O Si O Si O Si O O Si Si Si Si O O O O Hf O O O Hf O O O Hf O O Hf O O Hf Hf O O Hf O O O O Hf O O O O Hf Hf O Hf O Hf Hf O Hf O O O Hf O O Hf O O Hf O O O Hf Hf O Hf O O O O Hf Hf O O Hf O O O O O Hf O O Ag O Ag O Ag B O O Ag O B O Ag Ag", "tags": "10011000111011110011001000001110011011000111110101101001111000011100110012112122211122112221111112212122222121121222112122112111221221122111222111111111111111", "positions_angstrom": [[7.361, 9.037, 12.034], [8.002, 7.991, 5.943], [7.133, 3.147, 7.314], [7.784, 6.568, 9.376], [2.645, 6.569, 10.847], [8.863, 3.274, 5.406], [6.727, 7.056, 5.556], [1.797, 2.548, 8.392], [9.38, 7.581, 12.83], [3.675, 3.247, 13.024], [10.241, 5.75, 14.85], [3.029, 1.208, 6.478], [9.874, 9.984, 12.04], [6.302, 10.208, 11.714], [9.985, 3.24, 11.754], [1.864, 8.779, 16.23], [7.755, 9.486, 5.281], [6.931, 1.698, 5.057], [4.044, 3.089, 11.448], [3.481, 0.011, 11.577], [6.109, 5.636, 7.689], [7.339, 0.576, 7.417], [10.479, 3.385, 10.218], [2.779, 5.827, 8.294], [5.842, 5.8, 6.102], [6.678, 1.872, 8.184], [9.803, 2.257, 7.861], [6.895, 0.259, 5.858], [4.789, 9.246, 9.41], [1.54, 10.104, 17.086], [0.608, 4.486, 14.346], [10.271, 7.116, 8.074], [10.006, 3.238, 6.543], [1.964, 10.482, 12.157], [5.672, 3.318, 11.442], [5.298, 10.439, 5.86], [5.058, 5.68, 9.985], [7.037, 2.503, 11.222], [10.113, 4.796, 6.989], [2.876, 5.554, 6.694], [8.895, 7.682, 8.732], [7.217, 2.115, 9.674], [8.342, 3.295, 11.771], [5.925, 10.189, 10.14], [8.945, 8.694, 11.726], [0.112, 1.871, 12.365], [8.03, 8.326, 7.527], [3.25, 4.009, 10.41], [1.516, 6.285, 6.11], [3.752, 1.526, 11.067], [0.517, 0.505, 11.587], [4.183, 9.732, 8.026], [6.976, 1.127, 12.101], [0.881, 2.665, 5.894], [4.234, 6.1, 5.971], [9.221, 8.486, 10.116], [3.386, 8.93, 15.674], [3.549, 9.357, 10.454], [3.377, 5.594, 9.874], [3.01, 3.944, 6.501], [10.464, 6.344, 6.65], [6.355, 4.455, 5.286], [4.367, 0.51, 7.064], [10.468, 4.354, 12.799], [0.489, 0.853, 9.984], [6.172, 6.425, 9.082], [2.219, 2.569, 6.813], [7.271, 3.165, 5.701], [0.379, 2.245, 9.11], [5.557, 7.91, 9.052], [9.401, 7.14, 5.644], [5.075, 1.674, 7.966], [9.473, 9.237, 17.934], [9.16, 10.194, 22.515], [3.952, 7.321, 19.242], [3.843, 10.037, 18.786], [5.659, 8.731, 21.122], [9.064, 5.895, 18.703], [2.16, 0.954, 20.935], [2.16, 3.479, 21.124], [7.41, 0.988, 22.891], [7.473, 8.547, 17.489], [2.185, 4.748, 14.112], [7.414, 4.773, 19.085], [7.409, 7.612, 21.412], [3.908, 6.239, 22.883], [9.11, 4.337, 17.315], [3.863, 3.377, 17.483], [2.16, 10.196, 22.517], [3.911, 9.046, 22.943], [9.158, 0.948, 20.932], [5.616, 0.686, 18.771], [7.379, 10.079, 18.912], [0.396, 4.975, 18.99], [0.422, 2.1, 19.26], [7.483, 7.337, 19.23], [7.359, 3.244, 17.508], [3.91, 0.988, 22.887], [2.16, 8.729, 21.124], [5.756, 9.765, 17.098], [5.66, 6.205, 20.93], [2.177, 5.998, 18.734], [3.91, 2.364, 21.416], [9.16, 3.474, 21.127], [5.66, 4.948, 22.512], [7.407, 3.798, 22.942], [3.908, 7.615, 21.414], [0.432, 3.387, 17.536], [7.409, 9.046, 22.939], [4.216, 8.47, 17.541], [3.873, 2.07, 19.264], [0.411, 3.795, 22.942], [7.419, 2.062, 19.216], [5.661, 10.197, 22.515], [9.161, 8.725, 21.124], [0.407, 6.236, 22.892], [9.158, 0.647, 18.889], [5.782, 7.228, 17.297], [9.163, 6.198, 20.931], [2.138, 0.747, 18.798], [2.154, 6.203, 20.933], [3.91, 3.798, 22.942], [2.114, 4.632, 17.236], [9.459, 7.59, 15.018], [0.409, 7.609, 21.417], [2.216, 7.541, 17.298], [5.701, 5.845, 18.817], [3.773, 3.428, 15.352], [0.41, 9.045, 22.943], [7.409, 6.239, 22.883], [5.535, 1.979, 17.3], [2.159, 4.947, 22.515], [7.408, 2.361, 21.417], [0.243, 7.576, 19.185], [3.877, 4.833, 18.979], [0.41, 2.36, 21.416], [5.66, 3.48, 21.121], [0.374, 3.25, 15.348], [5.707, 4.465, 17.266], [9.309, 1.761, 17.286], [5.662, 0.954, 20.935], [9.16, 4.946, 22.516], [0.408, 0.986, 22.887], [7.513, 2.662, 15.5], [0.868, 6.868, 11.867], [2.167, 2.115, 17.335], [7.913, 0.589, 15.318], [0.656, 8.524, 15.201], [0.366, 0.947, 15.52], [3.197, 3.828, 14.208], [8.798, 6.958, 16.899], [8.037, 8.969, 15.46], [5.178, 10.248, 14.903], [0.479, 9.988, 19.442], [10.46, 8.877, 18.817], [4.834, 10.144, 12.537], [5.655, 2.516, 14.481], [8.346, 4.247, 14.357]]}, "structure_after_r2SCAN": {"cell_angstrom": [10.5, 10.5, 28.0], "elements": "O Si O O O O O O O O O O O Si Si Si O O Si Si O O O O Si Si O Si Si O Si O Si O O O O Si O Si Si O O O Si O O O O O Si O O O O O O O Si O Si O Si O O Si Si Si Si O O O O Hf O O O Hf O O O Hf O O Hf O O Hf Hf O O Hf O O O O Hf O O O O Hf Hf O Hf O Hf Hf O Hf O O O Hf O O Hf O O Hf O O O Hf Hf O Hf O O O O Hf Hf O O Hf O O O O O Hf O O Ag O Ag O Ag B O O Ag O B O Ag Ag", "tags": "10011000111011110011001000001110011011000111110101101001111000011100110012112122211122112221111112212122222121121222112122112111221221122111222111111111111111", "positions_angstrom": [[7.32, 9.062, 11.96], [8.002, 7.991, 5.943], [7.133, 3.147, 7.314], [7.806, 6.574, 9.388], [2.726, 6.526, 10.85], [8.863, 3.274, 5.406], [6.727, 7.056, 5.556], [1.797, 2.548, 8.392], [9.404, 7.644, 12.614], [3.39, 3.118, 12.757], [10.601, 6.152, 14.557], [3.029, 1.208, 6.478], [9.808, 10.101, 12.002], [6.26, 10.247, 11.683], [9.962, 3.339, 11.697], [2.138, 9.209, 15.739], [7.755, 9.486, 5.281], [6.931, 1.698, 5.057], [3.991, 2.997, 11.265], [3.458, 0.009, 11.504], [6.109, 5.636, 7.689], [7.339, 0.576, 7.417], [10.456, 3.433, 10.158], [2.779, 5.827, 8.294], [5.842, 5.8, 6.102], [6.678, 1.872, 8.184], [9.803, 2.257, 7.861], [6.895, 0.259, 5.858], [4.787, 9.229, 9.403], [1.754, 10.489, 16.636], [0.808, 4.816, 14.016], [10.271, 7.116, 8.074], [10.006, 3.238, 6.543], [1.944, 10.544, 12.103], [5.62, 3.257, 11.446], [5.298, 10.439, 5.86], [5.1, 5.671, 9.988], [7.039, 2.518, 11.211], [10.113, 4.796, 6.989], [2.876, 5.554, 6.694], [8.895, 7.682, 8.732], [7.213, 2.137, 9.663], [8.325, 3.352, 11.724], [5.906, 10.208, 10.098], [8.901, 8.812, 11.616], [0.111, 1.979, 12.335], [8.03, 8.326, 7.527], [3.301, 3.967, 10.21], [1.516, 6.285, 6.11], [3.714, 1.46, 10.818], [0.495, 0.591, 11.572], [4.183, 9.732, 8.026], [7.018, 1.128, 12.057], [0.881, 2.665, 5.894], [4.234, 6.1, 5.971], [9.201, 8.608, 10.024], [3.657, 9.448, 15.211], [3.546, 9.282, 10.453], [3.423, 5.573, 9.832], [3.01, 3.944, 6.501], [10.464, 6.344, 6.65], [6.355, 4.455, 5.286], [4.367, 0.51, 7.064], [10.506, 4.552, 12.584], [0.462, 0.89, 9.969], [6.194, 6.427, 9.081], [2.219, 2.569, 6.813], [7.271, 3.165, 5.701], [0.373, 2.271, 9.096], [5.566, 7.907, 9.028], [9.401, 7.14, 5.644], [5.075, 1.674, 7.966], [9.73, 9.596, 17.446], [9.416, 10.574, 22.03], [4.201, 7.713, 18.744], [4.089, 10.423, 18.299], [5.916, 9.111, 20.636], [9.318, 6.265, 18.264], [2.416, 1.334, 20.45], [2.417, 3.859, 20.638], [7.667, 1.368, 22.406], [7.707, 8.932, 17.019], [2.379, 5.037, 13.717], [7.665, 5.138, 18.61], [7.666, 7.992, 20.926], [4.165, 6.618, 22.397], [9.381, 4.72, 16.883], [4.119, 3.764, 17.06], [2.417, 10.576, 22.031], [4.168, 9.426, 22.457], [9.414, 1.328, 20.447], [5.878, 1.051, 18.302], [7.643, 10.441, 18.464], [0.67, 5.368, 18.534], [0.674, 2.464, 18.783], [7.73, 7.704, 18.759], [7.648, 3.599, 17.055], [4.167, 1.368, 22.401], [2.417, 9.109, 20.639], [6.023, 10.139, 16.668], [5.917, 6.585, 20.445], [2.441, 6.408, 18.247], [4.166, 2.743, 20.93], [9.416, 3.854, 20.641], [5.917, 5.327, 22.026], [7.663, 4.178, 22.456], [4.165, 7.994, 20.928], [0.708, 3.769, 17.115], [7.665, 9.426, 22.453], [4.481, 8.864, 17.037], [4.161, 2.454, 18.784], [0.668, 4.175, 22.456], [7.649, 2.421, 18.748], [5.917, 10.577, 22.03], [9.418, 9.105, 20.638], [0.664, 6.616, 22.406], [9.408, 1.002, 18.421], [6.033, 7.598, 16.805], [9.42, 6.578, 20.445], [2.39, 1.111, 18.322], [2.411, 6.582, 20.447], [4.167, 4.177, 22.456], [2.391, 5.015, 16.783], [9.735, 7.992, 14.676], [0.666, 7.989, 20.931], [2.492, 7.931, 16.76], [5.959, 6.228, 18.333], [4.036, 3.777, 14.91], [0.667, 9.425, 22.458], [7.666, 6.619, 22.398], [5.793, 2.312, 16.773], [2.416, 5.326, 22.029], [7.665, 2.741, 20.932], [0.517, 7.951, 18.687], [4.136, 5.226, 18.526], [0.667, 2.74, 20.93], [5.916, 3.86, 20.636], [0.623, 3.581, 15.017], [5.963, 4.821, 16.805], [9.502, 2.145, 16.845], [5.919, 1.334, 20.449], [9.417, 5.326, 22.03], [0.664, 1.366, 22.402], [7.864, 3.134, 15.024], [0.888, 6.989, 11.653], [2.442, 2.49, 16.879], [8.068, 1.0, 14.823], [0.941, 8.948, 14.701], [0.455, 1.265, 15.065], [3.266, 3.997, 13.83], [9.006, 7.297, 16.454], [8.314, 9.371, 15.04], [5.043, 11.415, 14.826], [0.731, 10.356, 18.969], [10.725, 9.251, 18.325], [4.802, 10.256, 12.479], [6.023, 3.444, 14.092], [8.491, 5.134, 14.432]]}, "run_times": ["melt and quench of 2 cells with the learned potential PET-MAD, 64 runs (158 atoms): 3,214 to 6,331 s each on 4 vCPUs (AMD EPYC, Intel Xeon).", "r²SCAN relaxation, 126 runs (158 atoms): 135 to 856 s each on 16 vCPUs (AMD EPYC, Intel Xeon).", "HSE06 single point, 4 runs (158 atoms): 378 to 540 s each on 16 vCPUs (AMD EPYC)."]}